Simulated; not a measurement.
{"formula": "SmFeGe2O7", "space_group": "P2_1/c", "property": "relaxed structure and formation energy", "method": {"name": "r²SCAN+U (U = 2.5 eV on Fe)", "program": "our DFT code", "known_error": "On oxides and halides with a U in our tests, it missed measured formation enthalpies by 0.03 eV per atom and volumes by 1% on average. Its competing phases and elements may have used any of our builds. Put on one zero, their energies agreed within 0.13 meV per atom in nine of ten, but about one magnetic run in fifty ended in another state."}, "notes": ["A learned potential took the relaxation's first steps, and DFT finished it. No distortion of lower symmetry was looked for, except any that an order of spins or orbitals brings, so the crystal may be unstable against one.", "The hull is built from a list of measured and predicted phases of these elements, in the same method. Most of those were relaxed by a learned potential and then loosely by DFT, which in a few left the potential's cell as it was.", "The energies of the metals with a U, and of O₂, F₂ and Cl₂, each have a shift that is fitted to measured formation enthalpies.", "A label such as Ge1 counts that element's sites, in the structure's order.", "Our list of phases has no other structure of this formula, so none was compared.", "Sm is calculated as trivalent, with its 4f electrons held in the core, so their moment and levels are left out. Its PAW file is pslibrary's, regenerated with an added f projector that was set by agreement with VASP.", "Holding 4f in the core leaves false steps in formation energy from one lanthanide to the next. In our tests against measurement, and relative to La₂O₃, the sesquioxides in plain r²SCAN are bound too weakly by 0.4 eV for each Pr, 0.25 for Nd and 0.1 for Sm, and too strongly by up to 0.1 for Tb to Er and 0.2 for Tm. Gd's and Lu's, with 4f in the valence, are 0.15 and 0.2 too weak on that scale. The steps are smaller in alloys. The energy above the hull mostly cancels these steps. A frozen 4f shell overstates the lanthanides' contraction. In our r²SCAN tests against measured cells, insulators' volumes were typically 2% too large with Pr or Nd and 1 to 2% too small with Dy to Tm, against 0.5% too large with Y, La or Lu. Sm's empty 4f level may really lie below the conduction band, and narrow the gap.", "Its gap is called direct or indirect in the zone of the magnetic cell, which is twice as large as the crystal's primitive cell and folds its bands.", "In our tests on oxides, the gap in r²SCAN with a U missed measured ones by 0.5 eV on average, and was about as often too wide as too narrow.", "r²SCAN+U can choose the wrong magnetic order, or give one to a crystal that really has none."], "values": {"formation_energy_eV_per_atom": -2.355, "energy_above_hull_meV_per_atom": 3, "band_gap_eV": 2.94, "gap_is_direct": true, "least_direct_gap_eV": 2.94, "density_g_per_cm3": 5.64, "volume_Å3_per_atom": 12.41, "magnetic_order_without_4f_moments": "antiferromagnetic", "kind_of_order_is_decided_in_this_method": true, "net_moment_without_4f_moments_μB_per_formula_unit": 0.0, "dimensions_of_bonding": 3, "is_polar": false, "nearest_neighbours_Å": {"Ge–O": 1.71, "Fe–O": 1.91, "Sm–O": 2.33}, "neighbours": {"Sm": "9 O at 2.33 to 2.69 Å", "Fe": "5 O at 1.91 to 2.02 Å", "Ge1 and Ge2": "4 O at 1.71 to 1.80 Å [GeO₄ tetrahedron, angles 93 to 124°]", "O1": "1 Ge at 1.78 Å, 1 Fe at 1.97 Å (Ge–O–Fe 126°) and 2 Sm at 2.52 and 2.63 Å", "O2, O3, O4 and O7": "1 Ge at 1.74 to 1.76 Å, 1 Fe at 1.91 to 2.02 Å (Ge–O–Fe 122 to 139°) and 1 Sm at 2.34 to 2.63 Å", "O5": "2 Ge at 1.77 and 1.80 Å (125° apart) and 1 Sm at 2.69 Å", "O6": "1 Ge at 1.71 Å and 2 Sm at 2.33 and 2.43 Å"}, "shortest_distances_of_other_pairs_Å": {"Ge–Ge": 3.18, "Sm–Ge": 3.24, "Fe–Ge": 3.3, "Sm–Fe": 3.42}, "lowest_mixture_of_other_formulas": [{"formula": "Sm2Ge2O7", "space_group": "P4_12_12", "share_of_atoms": 0.5, "formation_energy_eV_per_atom": -2.896, "structure_is_from": "the Materials Project"}, {"formula": "GeO2", "space_group": "P4_2/mnm", "share_of_atoms": 0.273, "formation_energy_eV_per_atom": -1.917, "structure_is_from": "the Materials Project"}, {"formula": "Fe2O3", "space_group": "R-3c", "share_of_atoms": 0.227, "formation_energy_eV_per_atom": -1.703, "structure_is_from": "the Materials Project"}], "energy_above_that_mixture_meV_per_atom": 3}, "measured": ["Measured: volume 12.37 Å³/atom (300 K, diffraction)."], "structure": {"cell": {"a": 7.189, "b": 6.614, "c": 12.918, "beta": 117.28}, "sites": [["Sm", "4e", 0.2384, 0.1463, 0.4754], ["Fe", "4e", 0.2095, 0.1015, 0.7315], ["Ge", "4e", 0.2187, 0.6573, 0.4628], ["Ge", "4e", 0.2969, 0.5889, 0.723], ["O", "4e", 0.0111, 0.6652, 0.9261], ["O", "4e", 0.1499, 0.8113, 0.6866], ["O", "4e", 0.2105, 0.0484, 0.877], ["O", "4e", 0.2146, 0.1078, 0.2817], ["O", "4e", 0.2566, -0.0008, 0.0824], ["O", "4e", 0.4121, 0.6726, 0.9842], ["O", "4e", 0.4329, 0.1249, 0.6915]], "relaxed_in": "r²SCAN+U (U = 2.5 eV on Fe)", "before_relaxation": {"source": "a calculated one from the Materials Project", "space_group": "P2_1/c", "cell": {"a": 7.315, "b": 6.667, "c": 13.07, "beta": 117.58}, "sites": [["Sm", "4e", 0.2411, 0.1489, 0.4746], ["Fe", "4e", 0.2092, 0.0956, 0.7302], ["Ge", "4e", 0.2184, 0.6594, 0.4617], ["Ge", "4e", 0.3001, 0.5848, 0.7231], ["O", "4e", 0.0136, 0.6606, 0.926], ["O", "4e", 0.1509, 0.8064, 0.6861], ["O", "4e", 0.2063, 0.0464, 0.8748], ["O", "4e", 0.2187, 0.1135, 0.2815], ["O", "4e", 0.2606, 0.001, 0.0815], ["O", "4e", 0.4114, 0.6707, 0.983], ["O", "4e", 0.4305, 0.1219, 0.6898]]}}, "notes_on_the_results": {"notes": ["Through its 9 O, Sm shares edges with 2 Sm, 3 Fe and 2 Ge, and corners with 6 Ge. Through its 5 O, Fe shares edges with 3 Sm, and corners with 5 Ge. Through its 4 O, Ge1 shares edges with 2 Sm, and corners with 2 Sm, 2 Fe and 1 Ge (Ge–O–Ge 125°). Through its 4 O, Ge2 shares corners with 4 Sm, 3 Fe and 1 Ge (Ge–O–Ge 125°).", "The formation energy is relative to rhombohedral Sm, Fe's fitted energy, diamond Ge and O₂'s fitted energy.", "The relaxed crystal is itself among the listed phases, one from the Materials Project, and the Materials Project or the COD lists a sample in its space group.", "Occupations of the d shells' natural orbitals, out of 1 for each spin, with U = 2.5 eV on Fe: Fe, majority 1.00 × 2, 0.99 × 3 and minority 0.26, 0.19, 0.14, 0.10, 0.08."]}, "run_times": {"relaxation_and_ground_state": ["The learned potential PET-OMat, first guess at the structure, which DFT may not use (44 atoms): 11 s on 4 vCPUs (AMD EPYC).", "Our DFT code, r²SCAN+U single point, 22 runs (spin-polarised): from 8 s (44 atoms, 18 k-points, light settings) to 1.9 min (88 atoms, 45 k-points) on 16 vCPUs (AMD EPYC), summing to 13 min.", "Our DFT code, r²SCAN+U single point (44 atoms, 18 k-points, light settings): 26 s on 4 vCPUs (AMD EPYC).", "Our DFT code, r²SCAN+U relaxation, 2 runs (44 atoms, 18 k-points, spin-polarised): 33 s (6 steps) and 44 s (7 steps) on 16 vCPUs (AMD EPYC).", "Our DFT code, r²SCAN+U search for the lowest filling of the orbitals (44 atoms, 9 k-points, spin-polarised, light settings): 2.3 min on 4 vCPUs (AMD EPYC).", "Our DFT code, r²SCAN+U single point with band energies, 3 runs (88 atoms, 45 k-points, spin-polarised): from 2.4 min (bands at 15 k-points) to 5.8 min (bands at 69 k-points) on 16 vCPUs (AMD EPYC), summing to 12 min.", "Together these used 7.2 vCPU-hours."]}}